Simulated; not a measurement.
{"material": "amorphous SiO₂/largely crystalline HfO₂ with an oxide layer of 50% La and 50% Nb, at 10.9×10¹⁴ cations/cm²", "family": "thinner and thicker dipole layers between amorphous silica and largely crystalline hafnia", "design": {"dopant": "La", "codopant": "Nb", "share": 50, "cations": 12}, "added_cations_1e14_per_cm2": {"La": 5.44, "Nb": 5.44}, "method": "Learned potentials made this structure. NEP89 quenched the two films, and PET-MAD relaxed them, and then, with every mass set to 25 u, melted the middle of the stack at 5000 K, held it at 3200 K for 4.5 ps, cooled it to 1400 K in 9 ps and then to 100 K, and relaxed it. r²SCAN at 500 eV (PAW, Γ point, dipole correction) then relaxed it for up to 12 steps, towards 0.12 eV/Å. Atoms tagged 0 stayed where the potentials put them, and those tagged 2 moved as one body. The undoped stacks' and crystalline oxides' values were calculated beforehand in the DFT code, with the same PAW files. A threshold shift is the vacuum step of a blank, which is the same stack with a layer of HfO₂, less this stack's. The blank's layer has as many cations as this one. What HSE06 adds to the blank is taken from a blank with eight. No cell was tested for whether bonds still join the silica to the hafnia.", "check_against_measurements": "At this dose the method failed its check. With La, Al and Y, mean shifts from the blank were 0.37 V off, where predicting no shift gives 0.29, though the three came out in the measured order. From the stack with no layer, which wasn't the check's zero, they were 0.20 V off. The measured values were interpolated or scaled from other doses, and the other elements and quantities are unchecked at this one. Measured with La alone, in other stacks: −55 mV for each 10¹⁴/cm² (Suarez-Segovia et al., IEEE Electron Device Letters), and −0.35 V from a cap of unknown dose (Sato et al., VLSI Symposium 2008). No measured shift was compared for Nb.", "limits": "There is no silicon channel, gate metal or fixed charge, and the layer was put at the interface by hand. The potentials have no explicit long-range electrostatics. PET-MAD's energies favour large dipoles more than r²SCAN's do, so it probably exaggerates differences between layers. The slab's free faces can set its gap. The melt's height is fixed by an assumed volume for each oxide, which the added thickness mostly repeats.", "note": "This is one small glass. Its step scatters from glass to glass by 0.6 to 1.2 V, depending on the layer, so only the mean of many is a prediction. A state's shares are as the DFT code divides it among the atoms, and another division would give other shares.", "zero_of_the_shifts": "The blank only adds HfO₂ to HfO₂, which should shift nothing, yet its vacuum step lies 0.41 ± 0.05 V from that of the stack with no layer, for an unknown cause. So the zero of these shifts is unsure by about that much, and those from the blank were mostly more negative than the measured ones.", "threshold_shift_of_all_cells_V": {"mean": -0.447, "standard_error": 0.075, "cells": 128, "mean_from_the_stack_with_no_layer": -0.037}, "r2SCAN": {"vacuum_step_hafnia_less_silica_eV": -0.918, "slab_gap_eV": 3.709, "highest_filled_state_shares": {"O": 0.95, "Si": 0.0, "Hf": 0.05, "La": 0.0, "Nb": 0.0}, "lowest_empty_state_shares": {"O": 0.33, "Si": 0.0, "Hf": 0.01, "La": 0.07, "Nb": 0.58}, "threshold_shift_V": -0.368, "largest_force_left_eV_per_angstrom": 0.155, "dopants": {"La": {"effective_coordination_number": 5.91, "oxygen_bond_angstrom": 2.469, "share_of_its_oxygens_on_Si": 0.18, "share_of_its_oxygens_on_Hf": 0.39}, "Nb": {"effective_coordination_number": 3.97, "oxygen_bond_angstrom": 1.863, "share_of_its_oxygens_on_Si": 0.09, "share_of_its_oxygens_on_Hf": 0.27}}, "Si_O_Si_bridges": 45, "oxygens_on_one_Si": 6, "O_O_bonds": 0}, "structure_from_the_learned_potentials": {"cell_angstrom": [10.5, 10.5, 31.0], "elements": "O O Si Si Si Si O Si O O O Si O O O O O O O O Si Si Si Si O O O O O O O Si O O O O O O Si O Si O O O Si Si Si Si O O Si Si Si O O O Si O O O O O O Si Si Si O O O O O O Hf O O O Hf O Hf O O Hf Hf O Hf O O O O Hf O Hf Hf O O O O O O O O O O O O O O O O Hf O O Hf Hf O Hf O O O O Hf Hf Hf O Hf Hf Hf Hf O O O O O O Hf O O O O Hf Hf O O Hf O La O O Nb O Nb O O O O La La O Nb O O La La O O Nb O O O O O O O O Nb O O Nb O La", "tags": "010000111110011101010010010000100010011011011011111011111011000100110000112111222221222122211122112221212111111212222112121212211211222112112121111111111111111111111111111111111111", "positions_angstrom": [[1.488, 1.186, 6.82], [3.521, 1.491, 9.625], [5.208, 3.607, 6.164], [2.001, 6.512, 8.385], [0.108, 1.765, 7.515], [2.524, 10.424, 6.594], [9.951, 5.585, 11.234], [6.258, 1.172, 13.258], [3.057, 3.281, 11.427], [3.589, 0.666, 12.089], [6.38, 2.06, 11.885], [10.142, 4.735, 7.815], [2.964, 9.984, 8.113], [7.845, 8.77, 10.979], [4.923, 9.833, 10.158], [5.717, 10.121, 12.796], [0.076, 7.246, 5.021], [10.118, 4.718, 13.75], [6.92, 10.474, 6.033], [7.502, 6.262, 10.611], [5.449, 0.636, 6.367], [6.545, 5.991, 6.306], [3.973, 4.648, 11.334], [3.738, 6.014, 6.029], [5.057, 3.62, 7.781], [6.607, 3.841, 9.915], [7.717, 6.801, 5.55], [5.443, 2.107, 5.687], [2.614, 6.814, 5.197], [1.752, 9.341, 5.662], [2.204, 7.171, 9.885], [5.653, 4.68, 8.844], [9.348, 0.839, 7.005], [1.266, 7.563, 7.389], [9.894, 10.057, 10.017], [9.539, 5.99, 6.994], [3.376, 6.123, 7.614], [3.601, 8.533, 11.819], [9.003, 6.013, 9.977], [9.103, 8.836, 6.136], [4.505, 9.862, 11.716], [0.076, 1.864, 9.12], [10.342, 3.314, 7.034], [9.466, 1.659, 11.698], [6.643, 3.626, 11.534], [9.23, 7.217, 5.95], [2.843, 1.711, 11.069], [7.47, 7.403, 11.791], [4.404, 5.115, 9.828], [9.063, 4.714, 9.024], [10.349, 1.059, 10.526], [4.172, 0.146, 8.992], [2.505, 7.35, 11.492], [7.98, 4.13, 12.363], [9.414, 7.477, 9.368], [1.404, 7.65, 12.632], [9.139, 5.295, 12.623], [7.96, 9.428, 8.23], [1.363, 1.1, 11.158], [8.49, 6.784, 12.938], [6.523, 4.466, 5.738], [3.907, 4.44, 5.601], [3.986, 0.092, 5.847], [8.757, 8.976, 9.613], [1.427, 7.761, 5.772], [8.323, 10.082, 6.803], [6.178, 6.757, 15.618], [3.107, 5.873, 11.975], [5.176, 6.732, 5.839], [1.083, 5.178, 8.425], [6.45, 5.825, 7.957], [5.37, 0.556, 7.986], [7.466, 1.741, 21.863], [7.445, 0.486, 20.227], [7.473, 4.243, 24.157], [0.428, 0.445, 20.326], [5.638, 9.614, 20.489], [9.194, 5.666, 22.301], [7.474, 8.024, 25.536], [0.478, 6.777, 23.954], [3.973, 4.249, 24.166], [5.724, 5.36, 24.44], [3.972, 8.027, 25.542], [5.689, 8.186, 21.979], [5.724, 0.116, 24.448], [0.474, 4.248, 24.166], [9.223, 1.478, 25.929], [5.726, 0.353, 22.238], [2.222, 1.483, 25.936], [3.973, 2.779, 25.56], [5.724, 1.48, 25.926], [0.437, 7.1, 21.831], [7.446, 7.076, 21.824], [4.053, 5.707, 20.347], [2.224, 9.175, 25.973], [2.223, 3.928, 25.979], [3.973, 3.26, 20.077], [2.293, 2.877, 22.083], [9.22, 3.923, 25.978], [0.476, 9.502, 24.156], [3.966, 1.53, 23.973], [5.759, 5.65, 22.307], [2.222, 6.733, 25.92], [0.453, 5.742, 20.359], [7.472, 1.525, 23.971], [7.519, 3.146, 20.293], [9.196, 2.893, 22.136], [7.637, 1.141, 14.038], [5.693, 2.884, 22.041], [5.771, 4.39, 20.667], [9.23, 10.053, 18.36], [3.961, 6.778, 23.956], [9.196, 9.63, 20.502], [0.475, 8.025, 25.541], [5.726, 9.171, 25.968], [2.224, 0.121, 24.454], [7.474, 9.498, 24.15], [7.448, 5.733, 20.304], [9.173, 8.191, 21.994], [3.972, 9.502, 24.156], [2.194, 9.663, 20.523], [0.473, 2.778, 25.561], [3.976, 1.752, 21.8], [9.225, 6.728, 25.908], [0.47, 1.769, 21.863], [9.223, 5.359, 24.44], [2.223, 5.365, 24.445], [3.935, 7.073, 21.824], [9.176, 0.356, 22.238], [5.726, 3.925, 25.979], [8.762, 3.352, 15.998], [2.221, 0.374, 22.255], [5.722, 6.731, 25.907], [0.475, 1.53, 23.974], [7.473, 2.776, 25.557], [2.224, 5.666, 22.297], [7.407, 8.402, 20.113], [9.222, 9.168, 25.966], [6.155, 1.463, 17.248], [9.266, 4.384, 20.693], [9.225, 0.115, 24.449], [1.615, 7.765, 15.808], [7.472, 6.772, 23.952], [2.155, 4.387, 20.701], [0.234, 10.364, 15.754], [8.189, 1.984, 18.23], [3.961, 0.43, 20.284], [0.717, 5.334, 16.488], [5.725, 8.007, 14.447], [5.508, 9.315, 18.278], [9.472, 4.828, 16.875], [3.98, 6.061, 17.363], [0.106, 1.849, 17.715], [3.211, 4.13, 14.367], [3.885, 8.41, 20.204], [2.026, 9.562, 14.489], [1.693, 5.919, 14.333], [9.224, 4.186, 18.592], [3.422, 2.442, 14.963], [5.821, 4.54, 18.548], [6.093, 7.526, 12.589], [6.505, 6.843, 18.05], [1.828, 7.068, 17.935], [8.469, 6.359, 17.012], [3.946, 8.053, 14.513], [3.945, 4.352, 18.091], [1.888, 9.649, 18.35], [3.617, 0.294, 16.023], [5.057, 1.819, 14.178], [2.182, 8.194, 22.018], [0.438, 8.407, 20.176], [6.282, 9.538, 15.505], [3.66, 3.016, 16.803], [0.466, 3.231, 20.438], [5.281, 10.456, 16.813], [1.847, 1.69, 14.384], [2.196, 4.704, 18.671], [0.374, 0.081, 17.597], [5.355, 4.431, 12.146], [9.623, 2.154, 13.953]]}, "structure_after_r2SCAN": {"cell_angstrom": [10.5, 10.5, 31.0], "elements": "O O Si Si Si Si O Si O O O Si O O O O O O O O Si Si Si Si O O O O O O O Si O O O O O O Si O Si O O O Si Si Si Si O O Si Si Si O O O Si O O O O O O Si Si Si O O O O O O Hf O O O Hf O Hf O O Hf Hf O Hf O O O O Hf O Hf Hf O O O O O O O O O O O O O O O O Hf O O Hf Hf O Hf O O O O Hf Hf Hf O Hf Hf Hf Hf O O O O O O Hf O O O O Hf Hf O O Hf O La O O Nb O Nb O O O O La La O Nb O O La La O O Nb O O O O O O O O Nb O O Nb O La", "tags": "010000111110011101010010010000100010011011011011111011111011000100110000112111222221222122211122112221212111111212222112121212211211222112112121111111111111111111111111111111111111", "positions_angstrom": [[1.488, 1.186, 6.82], [3.549, 1.528, 9.555], [5.208, 3.607, 6.164], [2.001, 6.512, 8.385], [0.108, 1.765, 7.515], [2.524, 10.424, 6.594], [9.709, 5.621, 11.39], [6.159, 1.022, 13.22], [2.832, 3.358, 11.19], [3.582, 0.827, 12.027], [6.381, 1.928, 11.866], [10.142, 4.735, 7.815], [2.964, 9.984, 8.113], [7.669, 8.756, 10.887], [4.798, 9.769, 10.171], [5.545, 10.013, 12.768], [0.076, 7.246, 5.021], [9.666, 4.979, 13.984], [6.92, 10.474, 6.033], [7.368, 6.237, 10.447], [5.449, 0.636, 6.367], [6.545, 5.991, 6.306], [3.863, 4.641, 11.244], [3.738, 6.014, 6.029], [5.057, 3.62, 7.781], [6.55, 3.775, 9.909], [7.717, 6.801, 5.55], [5.443, 2.107, 5.687], [2.614, 6.814, 5.197], [1.752, 9.341, 5.662], [2.164, 7.188, 9.859], [5.653, 4.68, 8.844], [9.348, 0.839, 7.005], [1.266, 7.563, 7.389], [9.831, 10.022, 10.057], [9.539, 5.99, 6.994], [3.376, 6.123, 7.614], [3.215, 8.717, 11.838], [8.933, 6.003, 10.009], [9.103, 8.836, 6.136], [4.326, 9.892, 11.708], [0.008, 1.856, 9.112], [10.342, 3.314, 7.034], [9.493, 1.629, 11.717], [6.515, 3.51, 11.522], [9.23, 7.217, 5.95], [2.77, 1.756, 10.943], [7.128, 7.386, 11.581], [4.402, 5.156, 9.795], [9.102, 4.714, 9.057], [10.316, 1.026, 10.509], [4.172, 0.146, 8.992], [2.37, 7.333, 11.47], [7.771, 4.115, 12.371], [9.386, 7.462, 9.416], [1.179, 7.48, 12.529], [8.778, 5.368, 12.712], [7.96, 9.428, 8.23], [1.371, 0.98, 11.006], [7.961, 6.804, 12.894], [6.523, 4.466, 5.738], [3.907, 4.44, 5.601], [3.986, 0.092, 5.847], [8.702, 8.955, 9.62], [1.427, 7.761, 5.772], [8.323, 10.082, 6.803], [5.701, 5.995, 15.075], [3.086, 5.906, 11.919], [5.176, 6.732, 5.839], [1.083, 5.178, 8.425], [6.45, 5.825, 7.957], [5.37, 0.556, 7.986], [6.824, 1.706, 21.301], [6.784, 0.408, 19.71], [6.812, 4.214, 23.598], [-0.242, 0.424, 19.746], [4.996, 9.562, 19.95], [8.55, 5.637, 21.718], [6.813, 7.995, 24.976], [-0.183, 6.748, 23.395], [3.312, 4.219, 23.607], [5.063, 5.33, 23.881], [3.311, 7.998, 24.982], [5.031, 8.14, 21.399], [5.063, 0.086, 23.889], [-0.187, 4.218, 23.607], [8.562, 1.449, 25.369], [5.069, 0.318, 21.696], [1.562, 1.454, 25.377], [3.312, 2.75, 25.0], [5.063, 1.451, 25.367], [-0.212, 7.069, 21.287], [6.807, 7.042, 21.272], [3.346, 5.662, 19.752], [1.563, 9.146, 25.413], [1.562, 3.898, 25.42], [3.386, 3.177, 19.613], [1.634, 2.817, 21.55], [8.559, 3.894, 25.418], [-0.185, 9.472, 23.597], [3.305, 1.5, 23.414], [5.084, 5.619, 21.733], [1.561, 6.703, 25.36], [-0.128, 5.714, 19.795], [6.811, 1.496, 23.412], [6.885, 3.121, 19.724], [8.539, 2.873, 21.565], [7.489, 0.809, 14.05], [5.079, 2.85, 21.519], [5.132, 4.334, 20.126], [8.587, 10.004, 17.818], [3.3, 6.748, 23.396], [8.533, 9.598, 19.956], [-0.186, 7.996, 24.982], [5.065, 9.142, 25.408], [1.563, 0.092, 23.894], [6.813, 9.469, 23.59], [6.802, 5.704, 19.743], [8.529, 8.167, 21.454], [3.311, 9.473, 23.597], [1.548, 9.646, 20.008], [-0.188, 2.749, 25.001], [3.352, 1.712, 21.258], [8.564, 6.699, 25.349], [-0.2, 1.732, 21.304], [8.562, 5.33, 23.881], [1.562, 5.336, 23.886], [3.263, 7.018, 21.263], [8.538, 0.33, 21.687], [5.066, 3.896, 25.419], [8.179, 3.317, 15.564], [1.551, 0.344, 21.706], [5.061, 6.702, 25.347], [-0.186, 1.501, 23.414], [6.812, 2.747, 24.997], [1.582, 5.629, 21.755], [6.8, 8.335, 19.568], [8.561, 9.139, 25.407], [5.736, 1.093, 16.825], [8.633, 4.365, 20.1], [8.564, 0.086, 23.89], [1.192, 7.717, 15.61], [6.811, 6.742, 23.393], [1.523, 4.304, 20.19], [-0.322, 10.202, 15.237], [7.643, 2.08, 17.615], [3.327, 0.362, 19.763], [0.277, 5.299, 16.282], [5.35, 7.425, 14.107], [4.861, 9.047, 17.828], [8.981, 4.911, 16.209], [3.182, 5.749, 16.601], [-0.504, 1.774, 16.971], [2.932, 3.818, 13.993], [3.16, 8.336, 19.657], [1.624, 9.352, 14.143], [1.63, 5.806, 14.339], [8.568, 4.33, 17.98], [3.165, 2.149, 14.601], [5.17, 4.504, 18.012], [5.629, 7.43, 12.133], [6.139, 6.738, 17.523], [1.308, 6.999, 17.724], [8.072, 6.505, 16.381], [3.572, 7.605, 14.272], [3.316, 4.174, 17.551], [1.284, 9.667, 17.852], [3.37, -0.044, 15.446], [4.989, 1.701, 14.133], [1.515, 8.162, 21.5], [-0.2, 8.364, 19.626], [6.023, 8.759, 15.343], [3.154, 2.655, 16.444], [-0.196, 3.185, 19.872], [4.971, 10.072, 16.291], [1.54, 1.421, 14.082], [1.596, 4.446, 18.18], [-0.257, -0.021, 17.081], [5.171, 4.243, 12.1], [9.465, 1.88, 14.036]]}, "run_times": ["melt and quench of 2 cells with the learned potential PET-MAD, 64 runs (180 atoms): 2,250 to 5,180 s each on 4 vCPUs (AMD EPYC, Intel Xeon).", "r²SCAN relaxation, 128 runs (180 atoms): 137 to 967 s each on 16 vCPUs (AMD EPYC, Intel Xeon).", "HSE06 single point, 4 runs (180 atoms): 591 to 1,078 s each on 16 vCPUs (AMD EPYC, Intel Xeon)."]}